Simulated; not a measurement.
{"formula": "AgAuTe4", "space_group": "P2/c", "property": "relaxed structure and ground state", "method": {"name": "PBE+D3", "program": "dft", "in_general": "The crystal is relaxed with density functional theory in a plane-wave PAW code, using PBE+D3, with spin. That is PBE, a GGA functional, with the D3(BJ) correction for dispersion forces. DFT starts from a learned potential's guess (PET-MAD or PET-OMat) where that lies near the starting structure, and from the starting structure too where the guess goes far. A few collinear magnetic orders are tried wherever a moment survives, and the relaxation keeps the starting symmetry unless such an order lowers it. All this is at 0 K, for perfectly ordered crystals, without zero-point energy, spin–orbit coupling or a Hubbard U."}, "structure": {"cell": {"a": 8.877, "b": 4.359, "c": 10.134, "beta": 124.33}, "sites": [["Ag", "2e", 0, 0.0115, 0.25], ["Au", "2b", 0.5, 0.5, 0], ["Te", "4g", 0.1962, 0.4809, 0.2005], ["Te", "4g", 0.3118, 0.0723, 0.0506]], "relaxed_in": "PBE+D3", "starting_structure": "a measured one from the Crystallography Open Database", "before_relaxation": {"space_group": "P2/c", "cell": {"a": 8.864, "b": 4.478, "c": 10.178, "beta": 124.44}, "sites": [["Ag", "2e", 0, 0.0182, 0.25], ["Au", "2b", 0.5, 0.5, 0], ["Te", "4g", 0.2014, 0.4722, 0.2011], ["Te", "4g", 0.3089, 0.0955, 0.0455]]}}, "values": {"volume_Å3_per_atom": 26.98, "density_g_per_cm3": 8.36, "formation_energy_eV_per_atom": -0.052, "band_gap_eV": 0.0, "magnetic_order": "none"}, "measured": ["Measured at an unlisted temperature: a = 8.864 Å, b = 4.478 Å, c = 10.178 Å and β = 124.44° (TMPM. Tschermaks Mineralogische und Petrographische Mitteilungen 33, 203, 1984; COD 1509207). The relaxed volume is 2.8% smaller. In the measured cell, the relaxed fractional coordinates put every atom within 0.12 Å of its measured place."], "notes_on_the_results": {"notes": ["Relaxed AgAuTe₄: space group P2/c, 12 atoms in the primitive cell, 26.98 Å³ per atom, 8.36 g/cm³", "Neighbours: Ag has 6 Te (2 at 2.75, 2 at 2.91 and 2 at 3.10 Å) [AgTe₆ octahedron, uneven bonds, angles 77 to 103°]. Au has 6 Te (2 at 2.69, 2 at 2.74 and 2 at 3.20 Å). Te1 has 1 Au at 2.69 Å, 1 Te at 2.88 Å and 2 Ag at 2.91 and 3.10 Å. Te2 has 2 Au at 2.74 and 3.20 Å, 1 Ag at 2.75 Å and 1 Te at 2.88 Å.", "Formation energy: −0.052 eV per atom, from fcc Ag (space group Fm-3m), fcc Au (space group Fm-3m) and trigonal Te (space group P3_121).", "Magnetism: no moments. No lower state came from starting with parallel spins.", "Band gap (PBE+D3): none, as the valence and conduction bands overlap, by at least 0.53 eV. The density of states at the Fermi level, averaged over about 0.1 eV, is 0.18 per eV per atom."]}, "run_times": {"this_calculation": ["PBE+D3 single point, 4 runs (12 atoms): from 8 s (96 k-points, light settings) to 13 s (96 k-points, spin-polarised, light settings) on 4 vCPUs (AMD EPYC), summing to 44 s.", "PBE+D3 single point (12 atoms, 300 k-points): 8 s on 16 vCPUs (AMD EPYC).", "PBE+D3 relaxation (12 atoms, 112 k-points, 8 steps): 11 s on 16 vCPUs (AMD EPYC).", "PBE+D3 single point with band energies, 2 runs (12 atoms, 144 k-points): 9 s (bands at 61 k-points) and 38 s (bands at 218 k-points) on 16 vCPUs.", "PBE+D3 single point with band energies (12 atoms, 144 k-points, bands at 15 k-points): 12 s on 4 vCPUs (AMD EPYC).", "s-dftd3, D3 dispersion energies at several volumes (12 atoms): 1 s on 4 vCPUs (AMD EPYC).", "Together these used 21 vCPU-minutes."]}}